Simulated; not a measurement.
{"material": "Fm-3m CaTe(100) on R3m KNO₃(11-20)", "family": "junctions of semiconductors and insulators", "design": {"substrate": "KNO3", "film": "CaTe", "fit": 1}, "method": "One abrupt interface between two stoichiometric slabs in vacuum, at 0 K, with the film strained to the substrate. Indices are on the axes of each space group's standard setting. Each crystal was relaxed beforehand in r²SCAN+rVV10 in VASP. The learned potential PET-MAD ranked its faces and endings, and with D3 chose the arrangement, and but for magnetic metals and some other magnets set the film's thinning and inner displacements and each slab's far face, which DFT holds as they are. r²SCAN+rVV10 in our DFT code (PAW, 480 eV, dipole correction) relaxed up to 6 Å on each side of the interface, and the same atoms of each slab alone, for up to three pairs of endings. The values are those of the pair with the highest work of separation less the cost of its two cuts, which is the potential's less what the bare slabs gain in DFT. Band edges are those of the unstrained bulk crystals in HSE06, plus any spin–orbit shift from r²SCAN in VASP, lined up by the atoms' potentials in each slab's middle, and followed to the interface along any field there.", "check_against_measurements": {"summary": "The valence offsets were compared with published measurements on 103 pairs, whatever face was measured, and the conduction offsets on 40, many of them derived from measured gaps. They were 0.91 and 0.93 eV off (root mean square). Half of the valence offsets were within 0.38 eV, but 19 missed by over 1 eV, and the worst by 3.9 eV. Sorted afterwards, those with a face that is said to be made neutral by a partly filled plane, or with a warning of a field, did no better than predicting no change, and those with a gap of over 6 eV were about 1.2 eV off. The work and the dipole are unchecked. About a fifth of the library was added after this comparison: most of its magnets, ordered alloys and semimetals, every crystal of over 24 atoms, and those with Pr, Nd or a noble gas.", "properties": {"valence offset": {"bar": "missed, with a mean error in a change of 0.92 eV, against a bar of 0.35 and 1.76 for predicting no change", "least_change_taken_as_resolved": "0.95 eV"}, "conduction offset": {"bar": "missed, with a mean error in a change of 0.70 eV, against a bar of 0.35 and 1.42 for predicting no change", "least_change_taken_as_resolved": "0.95 eV"}}}, "known_limit": "Our DFT code often warns that a k-mesh, which is shifted off Γ, lacks the crystal's symmetry. For 107 bulk crystals with that warning, the HSE06 gaps were within 0.1 eV of VASP's. Its effect on the slabs is untested.", "warnings": ["Nothing tests how far the two crystals would react in time, or whether this interface could be grown. Other faces, endings or oxygen contents can give very different values."], "caution": "Some of these results are doubtful; see the notes after them.", "substrate": {"formula": "KNO3", "space_group": "R3m", "lattice_lengths_A": [5.436, 5.436, 8.236], "face": "(11-20)", "cells_in_the_ending": 1, "outer_planes_before_relaxing": "O, KNO at 1.1 Å, O at 2.2 Å, O at 2.7 Å", "on_the_relaxed_bare_face": "each element's outermost atom lies at a depth of 0.0 Å for O, 0.8 Å for K and 0.9 Å for N", "hse06_gap_eV": 5.05, "r2scan_rvv10_gap_without_spin_orbit_coupling_eV": 3.55, "spin_orbit_coupling_included": false, "bare_ionisation_energy_eV": 7.62, "bare_electron_affinity_eV": 2.57}, "film": {"formula": "CaTe", "space_group": "Fm-3m", "lattice_lengths_A": [6.36, 6.36, 6.36], "face": "(100)", "cells_in_the_ending": 1, "outer_planes_before_relaxing": "CaTe, CaTe at 3.2 Å", "on_the_relaxed_bare_face": "each element's outermost atom lies at a depth of 0.0 Å for Te and 0.2 Å for Ca", "note": "The lattice lengths are the unstrained crystal's, and the bare levels the strained film's.", "hse06_gap_eV": 2.02, "r2scan_rvv10_gap_without_spin_orbit_coupling_eV": 1.9, "spin_orbit_coupling_included": true, "bare_ionisation_energy_eV": 4.68, "bare_electron_affinity_eV": 2.66}, "fit": "5 cells of CaTe(100) on 4 of KNO₃(11-20), with [001] along [1-102], in 103.4 Å² and 200 atoms; the film is strained by +2.9% and −0.6% in the plane and −0.2% along its normal", "values": {"valence_offset_eV": 3.79, "conduction_offset_eV": 0.76, "work_of_separation_J_per_m2": 0.44, "shortest_distance_across_A": 2.34, "interface_dipole_eV": 0.85, "alignment": "staggered (type II), with the lower conduction edge in KNO₃ and the higher valence edge in CaTe"}, "standard_errors": {}, "definitions": {"valence_offset_eV": "The film's valence edge less the substrate's.", "conduction_offset_eV": "The film's conduction edge less the substrate's.", "work_of_separation_J_per_m2": "The energy to part the interface into two relaxed slabs, with the film still strained.", "shortest_distance_across_A": "The shortest distance between an atom of the substrate and one of the film.", "interface_dipole_eV": "How far joining raises the film's levels against the substrate's, from where a common vacuum level puts them."}, "search": ["the learned potential PET-MAD, with D3's dispersion, relaxed 32 placings, and has a work of separation of 0.56 J/m² for this one", "KNO₃ ends, before relaxing and in one cell of its face, in O, KNO at 1.1 Å, O at 2.2 Å, O at 2.7 Å", "CaTe ends, before relaxing and in one cell of its face, in CaTe, CaTe at 3.2 Å"], "other_endings": [], "bonding": "shortest distance across 2.34 Å (Ca–O, the film's atom first); contacts within 1.17 times their covalent radii and 0.7 Å of both atoms' shortest: Ca–O 3.9 per nm² at 2.34–2.47 Å, Te–K 6.8 per nm² at 3.43–3.96 Å, Ca–K 1.0 per nm² at 3.82 Å", "structure": {"cell_A": [[1.253, 6.199, 0.0], [-15.427, 6.199, 0.0], [0.0, 0.0, 50.4]], "symbols": "O K N O O O K N O O O K N O O O K N O O O K N O O O K N O O O K N O O O K N O O O K N O O O K N O O O K N O O O K N O O O K N O O O K N O O O K N O O O K N O O O K N O O O K N O O O K N O O O K N O O O K N O O O K N O O O K N O O O K N O O O K N O O O K N O O O K N O O O K N O O Ca Te Ca Te Ca Te Ca Te Ca Te Ca Te Ca Te Ca Te Ca Te Ca Te Ca Te Ca Te Ca Te Ca Te Ca Te Ca Te Ca Te Ca Te Ca Te Ca Te Ca Te Ca Te Ca Te Ca Te Ca Te Ca Te Ca Te Ca Te Ca Te Ca Te", "substrate_atoms": 140, "positions_from_the_learned_potential_A": [[-9.23, 4.58, 6.92], [-7.14, 6.21, 7.78], [-9.25, 3.73, 7.85], [-7.3, 8.9, 7.78], [-8.7, 10.15, 8.87], [-9.31, 7.01, 9.44], [-6.51, 9.23, 10.52], [-8.84, 6.59, 10.51], [-7.88, 5.78, 10.5], [-9.3, 7.0, 11.6], [-8.66, 10.12, 12.17], [-7.15, 6.13, 13.27], [-8.2, 9.7, 13.27], [-7.24, 8.88, 13.27], [-8.66, 10.12, 14.36], [-9.29, 7.02, 14.89], [-6.52, 9.23, 15.99], [-8.83, 6.6, 15.99], [-7.87, 5.78, 15.99], [-9.29, 7.02, 17.08], [-8.66, 10.12, 17.61], [-7.15, 6.13, 18.7], [-8.2, 9.7, 18.7], [-7.24, 8.88, 18.7], [-8.66, 10.12, 19.8], [-9.31, 7.05, 20.36], [-6.46, 9.21, 21.4], [-8.85, 6.63, 21.44], [-8.0, 5.72, 21.47], [-9.23, 7.17, 22.52], [-9.72, 3.94, 24.0], [-7.37, 5.89, 24.2], [-8.06, 9.04, 24.41], [-6.95, 8.6, 24.05], [-8.76, 8.33, 25.2], [-5.06, 4.58, 6.92], [-2.97, 6.21, 7.78], [-5.08, 3.73, 7.85], [-4.38, 2.7, 7.78], [-5.78, 3.95, 8.87], [-5.14, 7.01, 9.44], [-3.6, 3.03, 10.52], [-4.67, 6.59, 10.51], [-3.71, 5.78, 10.5], [-5.13, 7.0, 11.6], [-5.75, 3.92, 12.17], [-2.98, 6.13, 13.27], [-5.28, 3.5, 13.27], [-4.32, 2.68, 13.27], [-5.75, 3.92, 14.36], [-5.12, 7.02, 14.89], [-3.6, 3.03, 15.99], [-4.66, 6.6, 15.99], [-3.7, 5.78, 15.99], [-5.12, 7.02, 17.08], [-5.75, 3.92, 17.61], [-2.98, 6.13, 18.7], [-5.28, 3.5, 18.7], [-4.32, 2.68, 18.7], [-5.75, 3.92, 19.8], [-5.13, 7.01, 20.36], [-3.57, 2.94, 21.33], [-4.76, 6.46, 21.42], [-3.83, 5.63, 21.4], [-5.3, 6.78, 22.5], [-5.37, 3.59, 23.27], [-3.35, 5.68, 24.06], [-5.36, 3.17, 24.45], [-4.84, 2.09, 24.74], [-5.85, 3.92, 25.34], [-0.89, 4.58, 6.92], [1.2, 6.21, 7.78], [-0.91, 3.73, 7.85], [-0.21, 2.7, 7.78], [-1.61, 3.95, 8.87], [-0.97, 7.01, 9.44], [0.57, 3.03, 10.52], [-0.5, 6.59, 10.51], [0.46, 5.78, 10.5], [-0.96, 7.0, 11.6], [-1.58, 3.92, 12.17], [1.19, 6.13, 13.27], [-1.11, 3.5, 13.27], [-0.15, 2.68, 13.27], [-1.58, 3.92, 14.36], [-0.95, 7.02, 14.89], [0.57, 3.03, 15.99], [-0.49, 6.6, 15.99], [0.47, 5.78, 15.99], [-0.95, 7.02, 17.08], [-1.58, 3.92, 17.61], [1.19, 6.13, 18.7], [-1.11, 3.5, 18.7], [-0.15, 2.68, 18.7], [-1.58, 3.92, 19.8], [-0.98, 6.96, 20.37], [-14.76, 9.3, 21.37], [-0.64, 6.5, 21.48], [0.39, 5.8, 21.58], [-1.3, 6.8, 22.51], [-1.21, 3.13, 23.43], [-0.22, 0.37, 24.17], [-0.73, 3.6, 24.49], [0.01, 2.86, 25.2], [-0.97, 4.75, 24.85], [-12.15, 10.78, 6.92], [-11.31, 6.21, 7.78], [-12.17, 9.93, 7.85], [-11.47, 8.9, 7.78], [-12.87, 10.15, 8.87], [-13.48, 7.01, 9.44], [-10.68, 9.23, 10.52], [-13.01, 6.59, 10.51], [-12.05, 5.78, 10.5], [-13.46, 7.0, 11.6], [-12.83, 10.12, 12.17], [-11.32, 6.13, 13.27], [-12.37, 9.7, 13.27], [-11.41, 8.88, 13.27], [-12.83, 10.12, 14.36], [-13.46, 7.02, 14.89], [-10.69, 9.23, 15.99], [-13.0, 6.6, 15.99], [-12.04, 5.78, 15.99], [-13.46, 7.02, 17.08], [-12.83, 10.12, 17.61], [-11.32, 6.13, 18.7], [-12.37, 9.7, 18.7], [-11.41, 8.88, 18.7], [-12.83, 10.12, 19.8], [-13.39, 6.95, 20.52], [-10.68, 9.33, 21.4], [-12.94, 6.67, 21.65], [-12.03, 5.82, 21.77], [-13.37, 7.27, 22.67], [-13.13, 10.52, 23.48], [-11.13, 6.77, 24.37], [-12.15, 10.44, 24.24], [-11.32, 9.53, 24.13], [-12.0, 11.33, 25.15], [-5.65, 7.35, 43.32], [-6.27, 4.25, 43.48], [-6.27, 4.25, 40.28], [-5.65, 7.35, 40.23], [-5.66, 7.35, 37.09], [-6.28, 4.25, 37.09], [-6.28, 4.25, 33.91], [-5.66, 7.35, 33.91], [-5.69, 7.32, 30.69], [-6.29, 4.22, 30.79], [-6.21, 4.13, 27.63], [-5.65, 7.26, 27.56], [-9.48, 4.87, 43.32], [-8.86, 7.97, 43.48], [-8.85, 7.97, 40.28], [-9.49, 4.87, 40.23], [-9.49, 4.87, 37.09], [-8.87, 7.97, 37.09], [-8.87, 7.97, 33.91], [-9.49, 4.87, 33.91], [-9.49, 4.9, 30.65], [-8.87, 8.0, 30.75], [-8.84, 8.07, 27.52], [-9.45, 4.96, 27.49], [0.78, 6.11, 43.32], [0.15, 3.01, 43.48], [0.15, 3.01, 40.28], [0.77, 6.11, 40.23], [0.77, 6.11, 37.09], [0.14, 3.01, 37.09], [0.14, 3.01, 33.91], [0.77, 6.11, 33.91], [0.8, 6.12, 30.73], [0.15, 3.03, 30.79], [0.15, 3.06, 27.57], [0.73, 6.17, 27.65], [-12.07, 8.59, 43.32], [-12.69, 5.49, 43.48], [-12.69, 5.49, 40.28], [-12.07, 8.59, 40.23], [-12.08, 8.59, 37.09], [-12.7, 5.49, 37.09], [-12.7, 5.49, 33.91], [-12.08, 8.59, 33.91], [-12.08, 8.54, 30.68], [-12.7, 5.44, 30.74], [-12.82, 5.34, 27.49], [-12.12, 8.45, 27.55], [-3.06, 3.63, 43.32], [-2.44, 6.73, 43.48], [-2.43, 6.73, 40.28], [-3.07, 3.63, 40.23], [-3.07, 3.63, 37.09], [-2.45, 6.73, 37.09], [-2.45, 6.73, 33.91], [-3.07, 3.63, 33.91], [-3.05, 3.66, 30.72], [-2.45, 6.76, 30.83], [-2.43, 6.82, 27.79], [-3.02, 3.7, 27.6]], "relaxed_positions_A": [[-9.23, 4.58, 6.92], [-7.14, 6.21, 7.78], [-9.25, 3.73, 7.85], [-7.3, 8.9, 7.78], [-8.7, 10.15, 8.87], [-9.31, 7.01, 9.44], [-6.51, 9.23, 10.52], [-8.84, 6.59, 10.51], [-7.88, 5.78, 10.5], [-9.3, 7.0, 11.6], [-8.66, 10.12, 12.17], [-7.15, 6.13, 13.27], [-8.2, 9.7, 13.27], [-7.24, 8.88, 13.27], [-8.66, 10.12, 14.36], [-9.29, 7.02, 14.89], [-6.52, 9.23, 15.99], [-8.83, 6.6, 15.99], [-7.87, 5.78, 15.99], [-9.29, 7.02, 17.08], [-8.66, 10.12, 17.61], [-7.15, 6.13, 18.7], [-8.2, 9.7, 18.7], [-7.24, 8.88, 18.7], [-8.66, 10.12, 19.8], [-9.3, 7.09, 20.27], [-6.51, 9.2, 21.43], [-8.87, 6.62, 21.34], [-8.02, 5.7, 21.35], [-9.27, 7.1, 22.43], [-9.82, 3.72, 23.59], [-7.47, 5.83, 24.16], [-8.12, 8.93, 24.21], [-6.95, 8.56, 24.05], [-8.87, 8.27, 25.01], [-5.06, 4.58, 6.92], [-2.97, 6.21, 7.78], [-5.08, 3.73, 7.85], [-4.38, 2.7, 7.78], [-5.78, 3.95, 8.87], [-5.14, 7.01, 9.44], [-3.6, 3.03, 10.52], [-4.67, 6.59, 10.51], [-3.71, 5.78, 10.5], [-5.13, 7.0, 11.6], [-5.75, 3.92, 12.17], [-2.98, 6.13, 13.27], [-5.28, 3.5, 13.27], [-4.32, 2.68, 13.27], [-5.75, 3.92, 14.36], [-5.12, 7.02, 14.89], [-3.6, 3.03, 15.99], [-4.66, 6.6, 15.99], [-3.7, 5.78, 15.99], [-5.12, 7.02, 17.08], [-5.75, 3.92, 17.61], [-2.98, 6.13, 18.7], [-5.28, 3.5, 18.7], [-4.32, 2.68, 18.7], [-5.75, 3.92, 19.8], [-5.12, 7.01, 20.27], [-3.59, 2.95, 21.45], [-4.8, 6.48, 21.37], [-3.86, 5.66, 21.4], [-5.39, 6.82, 22.42], [-5.66, 3.82, 23.03], [-3.57, 5.8, 24.19], [-5.43, 3.3, 24.16], [-4.77, 2.26, 24.25], [-5.85, 3.92, 25.17], [-0.89, 4.58, 6.92], [1.2, 6.21, 7.78], [-0.91, 3.73, 7.85], [-0.21, 2.7, 7.78], [-1.61, 3.95, 8.87], [-0.97, 7.01, 9.44], [0.57, 3.03, 10.52], [-0.5, 6.59, 10.51], [0.46, 5.78, 10.5], [-0.96, 7.0, 11.6], [-1.58, 3.92, 12.17], [1.19, 6.13, 13.27], [-1.11, 3.5, 13.27], [-0.15, 2.68, 13.27], [-1.58, 3.92, 14.36], [-0.95, 7.02, 14.89], [0.57, 3.03, 15.99], [-0.49, 6.6, 15.99], [0.47, 5.78, 15.99], [-0.95, 7.02, 17.08], [-1.58, 3.92, 17.61], [1.19, 6.13, 18.7], [-1.11, 3.5, 18.7], [-0.15, 2.68, 18.7], [-1.58, 3.92, 19.8], [-0.98, 7.03, 20.27], [-14.78, 9.31, 21.4], [-0.66, 6.52, 21.38], [0.38, 5.82, 21.46], [-1.35, 6.73, 22.39], [-1.27, 2.89, 23.3], [-0.28, 0.31, 24.12], [-0.82, 3.51, 24.3], [-0.03, 2.9, 25.07], [-1.15, 4.68, 24.51], [-12.15, 10.78, 6.92], [-11.31, 6.21, 7.78], [-12.17, 9.93, 7.85], [-11.47, 8.9, 7.78], [-12.87, 10.15, 8.87], [-13.48, 7.01, 9.44], [-10.68, 9.23, 10.52], [-13.01, 6.59, 10.51], [-12.05, 5.78, 10.5], [-13.46, 7.0, 11.6], [-12.83, 10.12, 12.17], [-11.32, 6.13, 13.27], [-12.37, 9.7, 13.27], [-11.41, 8.88, 13.27], [-12.83, 10.12, 14.36], [-13.46, 7.02, 14.89], [-10.69, 9.23, 15.99], [-13.0, 6.6, 15.99], [-12.04, 5.78, 15.99], [-13.46, 7.02, 17.08], [-12.83, 10.12, 17.61], [-11.32, 6.13, 18.7], [-12.37, 9.7, 18.7], [-11.41, 8.88, 18.7], [-12.83, 10.12, 19.8], [-13.43, 6.98, 20.39], [-10.66, 9.35, 21.48], [-12.93, 6.69, 21.5], [-12.0, 5.85, 21.56], [-13.32, 7.27, 22.54], [-13.08, 10.54, 23.25], [-11.18, 6.75, 24.32], [-12.18, 10.43, 24.12], [-11.38, 9.49, 24.12], [-12.09, 11.34, 25.01], [-5.62, 7.24, 43.16], [-6.24, 4.14, 43.33], [-6.24, 4.14, 40.13], [-5.62, 7.24, 40.08], [-5.63, 7.24, 36.94], [-6.25, 4.14, 36.94], [-6.25, 4.14, 33.76], [-5.63, 7.24, 33.76], [-5.66, 7.21, 30.56], [-6.26, 4.11, 30.61], [-6.18, 4.02, 27.49], [-5.57, 7.13, 27.32], [-9.45, 4.76, 43.16], [-8.83, 7.86, 43.33], [-8.83, 7.86, 40.13], [-9.46, 4.76, 40.08], [-9.46, 4.76, 36.94], [-8.84, 7.86, 36.94], [-8.84, 7.86, 33.76], [-9.46, 4.76, 33.76], [-9.46, 4.79, 30.52], [-8.83, 7.89, 30.56], [-8.81, 7.98, 27.4], [-9.44, 4.87, 27.24], [0.8, 6.0, 43.16], [0.18, 2.9, 43.33], [0.18, 2.9, 40.13], [0.8, 6.0, 40.08], [0.79, 6.0, 36.94], [0.17, 2.9, 36.94], [0.17, 2.9, 33.76], [0.79, 6.0, 33.76], [0.83, 6.0, 30.63], [0.17, 2.91, 30.63], [0.17, 2.95, 27.47], [0.74, 6.05, 27.51], [-12.04, 8.48, 43.16], [-12.67, 5.38, 43.33], [-12.66, 5.38, 40.13], [-12.04, 8.48, 40.08], [-12.05, 8.48, 36.94], [-12.68, 5.38, 36.94], [-12.68, 5.38, 33.76], [-12.05, 8.48, 33.76], [-12.06, 8.44, 30.56], [-12.66, 5.33, 30.58], [-12.81, 5.24, 27.42], [-12.11, 8.35, 27.38], [-3.03, 3.52, 43.16], [-2.41, 6.62, 43.33], [-2.4, 6.62, 40.13], [-3.04, 3.53, 40.08], [-3.04, 3.52, 36.94], [-2.42, 6.62, 36.94], [-2.42, 6.62, 33.76], [-3.04, 3.52, 33.76], [-3.03, 3.53, 30.6], [-2.43, 6.64, 30.7], [-2.37, 6.67, 27.72], [-3.0, 3.56, 27.41]], "largest_force_eV_per_A": 0.21}, "notes_on_the_results": {"warnings": ["The joined cell has rearranged, moving an atom of O in KNO₃ by 1.9 Å, and another search could end elsewhere.", "The calculated cell of KNO₃ differs in shape from its measured one by over 5%, so the fit and the strains may not be the real crystal's."]}, "run_times": ["structure search with the learned potential PET-MAD and D3 (200 atoms): 752 s on 16 vCPUs (AMD EPYC).", "r²SCAN+rVV10 potentials and edges of a bulk crystal in our DFT code, 2 runs (2 to 5 atoms): 4 s each on 16 vCPUs (AMD EPYC).", "HSE06 band edges of a bulk crystal in our DFT code, 2 runs (2 to 5 atoms): 4 to 14 s each on 16 vCPUs (AMD EPYC).", "r²SCAN+rVV10 relaxation of a slab in our DFT code, 3 runs (60 to 200 atoms): 119 to 2,884 s each on 16 vCPUs (AMD EPYC, Intel Xeon).", "r²SCAN+rVV10 single point of a slab in our DFT code, 3 runs (60 to 200 atoms): 63 to 339 s each on 16 vCPUs (AMD EPYC, Intel Xeon)."]}